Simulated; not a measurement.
{"formula": "Ti10Sn3Sb3", "space_group": "P-62m", "property": "magnetic moments under pressure", "method": {"name": "r²SCAN, from cells of slightly less and more volume with the shape and atoms relaxed, at 0 K", "program": "dft", "known_error": "In our tests of r²SCAN on three strongly magnetic metals, the net moment's fall with pressure was within 12% of the measured one in two of them, but three times too small in YFe₂, and in 29 crystals whose d ln m/d ln V was 1 or more, another meta-GGA found no magnetic order in half, and typically differed by a factor of two in the rest."}, "notes": ["The values leave out spin–orbit coupling.", "The remaining notes are on the crystal's structure and ground state.", "r²SCAN can give a metal moments that are too large, or that the real one lacks, and can choose the wrong order."], "values": {"log_moment_slope_with_log_volume": 2.71, "hydrostatic_bulk_modulus_GPa": 115}, "structure": {"cell": {"a": 8.043, "c": 5.4}, "sites": [["Ti", "3f", 0.2577, 0, 0], ["Ti", "3g", 0.7787, 0, 0.5], ["Ti", "4h", "1/3", "2/3", 0.2475], ["Sn", "3f", 0.6169, 0, 0], ["Sb", "3g", 0.3976, 0, 0.5]], "relaxed_in": "r²SCAN", "starting_structure": "a calculated one, made by putting other elements into a structure from the Materials Project or the Crystallography Open Database and relaxing it with the learned potential PET-OMat"}, "ground_state": {"method": "r²SCAN", "program": "dft", "energy_above_hull_meV_per_atom": 18, "magnetic_order": "ferromagnetic"}, "notes_on_the_results": {"notes": ["With 2% less and more volume (steps of 0.02 in ln V), and the shape and atoms relaxed, in the same magnetic order, the pressure changes by +2.40 and −2.19 GPa, which is a bulk modulus of 115 GPa. Each 1% of volume changes a by 0.32% and c by 0.37%.", "The integral of the spin density's size, which is 0.18 μB per atom, changes by −5.11% when squeezed and by +5.71% when stretched, so d ln m/d ln V is 2.71. The net moment changes by −0.088 and +0.094 μB per formula unit."]}, "run_times": {"this_property": ["r²SCAN relaxation in a fixed cell, 5 runs (16 atoms, 324 k-points, spin-polarised): from 39 s to 1.7 min (both of those: 3 steps) on 16 vCPUs, summing to 5.2 min."]}}